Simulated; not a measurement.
{"formula": "La2CuZn4Ga3", "space_group": "P-4m2", "property": "orbital make-up of the electronic states", "method": {"name": "r²SCAN, with Löwdin's projections of the states", "program": "our DFT code", "known_error": "In our tests on 61 crystals, our DFT code and VASP agreed within 0.05 eV on a centre and 1 point on a share nine times in ten, but another choice of orbitals often changes a share by 10 to 60% of itself, and typically moves a centre by 0.1 eV, or by 0.3 for an early metal's d and 0.7 for a metal's p."}, "notes": ["Our DFT code projects the states on free atoms' orbitals, made orthogonal by Löwdin's method, and our own script averages over energy, so counts and shares are approximate.", "A shell's centre is the mean energy of the middle 80% of its filled states, over all its element's atoms, and its marks are the means around their 10% and 90% points. Its count includes its share of the bonds, so a formally empty shell has one too.", "In our tests against measurement (in arXiv:1505.05245 and arXiv:2007.11150), r²SCAN put the d states of Zn and Cd 1.6 to 3.2 eV too high.", "Energies are from the Fermi level, and states are counted down to −12 eV, or −17 for La 5d, Zn 3d, Ga 4s and Ga 4p. A shell may have gaps between its marks, so its centre is a mean and needn't be a level. Weight in a distant band can pull a mark far out, and the centre too.", "Densities of states are of both spins, and are converged to about 5%, except beside narrow peaks and in dips. Those at the Fermi level are averaged over about 0.1 eV, so beside a steep edge they take in its tail.", "The rest of the states lies in shells that aren't named, such as most elements' outer s, or in no orbital, as between the atoms. Most metals' empty p shells aren't projected on, so their neighbours' counts and shares take in part of that weight.", "The d shell of La is wide enough to take in part of the neighbours' states, so its weight in the filled states and at the Fermi level can be too high.", "The f shell of La is empty in the free atom, so its count is mixed in from other states, and its weight in the filled states and at the Fermi level depends much on the projection."], "values": {"filled_shells": {"La 5d": {"electrons_per_atom": 2.4, "centre_eV": -2.14, "lower_mark_eV": -6.7, "upper_mark_eV": -0.2}, "La 4f": {"electrons_per_atom": 0.2, "centre_eV": -1.56, "lower_mark_eV": -4.9, "upper_mark_eV": -0.2}, "Cu 3d": {"electrons_per_atom": 9.7, "centre_eV": -2.83, "lower_mark_eV": -3.4, "upper_mark_eV": -2.2}, "Zn 3d": {"electrons_per_atom": 9.9, "centre_eV": -7.38, "lower_mark_eV": -7.7, "upper_mark_eV": -7.1}, "Ga 4s": {"electrons_per_atom": 1.4, "centre_eV": -6.45, "lower_mark_eV": -8.6, "upper_mark_eV": -2.4}, "Ga 4p": {"electrons_per_atom": 2.9, "centre_eV": -2.37, "lower_mark_eV": -6.2, "upper_mark_eV": -0.5}}, "states_at_the_fermi_level_per_eV_per_atom": 0.39, "mean_states_per_eV_per_atom_in_ranges_from_the_fermi_level": {"−1.5 to 0 eV": 0.54, "−0.3 to 0 eV": 0.51, "0 to 0.3 eV": 0.36, "0 to 1.5 eV": 0.29}, "shares_at_the_fermi_level_percent": {"La 5d": 42, "Ga 4p": 27, "La 4f": 4, "Cu 3d": 3, "Ga 4s": 2, "Zn 3d": 1, "the rest": 21}, "states_at_the_fermi_level_per_eV_per_atom_of_its_element": {"La 5d": 0.81, "La 4f": 0.081, "Cu 3d": 0.1, "Zn 3d": 0.013, "Ga 4s": 0.024, "Ga 4p": 0.35}}, "structure": {"cell": {"a": 4.298, "c": 10.372}, "sites": [["La", "2g", 0, 0.5, 0.2473], ["Cu", "1a", 0, 0, 0], ["Zn", "1c", 0.5, 0.5, 0.5], ["Zn", "1d", 0, 0, 0.5], ["Zn", "2g", 0, 0.5, 0.8758], ["Ga", "1b", 0.5, 0.5, 0], ["Ga", "2g", 0, 0.5, 0.6358]], "relaxed_in": "r²SCAN", "starting_structure": "a calculated one from the Alexandria database"}, "ground_state": {"method": "r²SCAN", "program": "our DFT code", "energy_above_hull_meV_per_atom": 32, "magnetic_order": "none"}, "notes_on_the_results": {"notes": ["Within 1.5 eV of the Fermi level the density of states, per eV and atom and averaged over about 0.1 eV, is highest (0.62) at −1.15 eV. Within 1.5 eV of the Fermi level it is lowest (0.22) at +0.95 eV."]}, "run_times": {"this_property": ["Our DFT code, r²SCAN single point with density of states (10 atoms, 256 k-points, 1,575-point k-mesh for the density of states): 31 s on 16 vCPUs (AMD EPYC)."]}}